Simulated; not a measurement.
{"formula": "Mo3Sb7", "space_group": "Im-3m", "property": "relaxed structure and formation energy", "method": {"name": "r²SCAN", "program": "dft", "known_error": "On compounds other than oxides and halides in our tests, it missed measured formation enthalpies by 0.06 eV per atom and volumes by 1.6% on average. Its competing phases and elements may have used one too. Put on one zero, their energies agreed within 0.13 meV per atom in nine of ten, but about one magnetic run in fifty ended in another state."}, "notes": ["A learned potential took the relaxation's first steps, and DFT finished it. No distortion of lower symmetry was looked for, except any that an order of spins or orbitals brings, so the crystal may be unstable against one.", "The values with spin–orbit coupling rest on a further run, with no atom moved. All the others leave it out.", "The hull is built from a list of measured and predicted phases of these elements, in the same method. Most of those were relaxed by a learned potential and then loosely by DFT, which in a few left the potential's cell as it was.", "In our tests the cohesive energies of 22 transition metals missed by 0.4 eV per atom on average, and a compound carries its elements' errors in proportion.", "The states at the Fermi level are averaged over about 0.1 eV.", "A label such as Sb1 counts that element's sites, in the structure's order.", "The formation energy is relative to bcc Mo and rhombohedral Sb.", "Our list of phases has no other structure of this formula, so none was compared."], "values": {"formation_energy_eV_per_atom": 0.001, "energy_above_hull_meV_per_atom": 1, "cohesive_energy_eV_per_atom": 3.47, "band_gap_eV": 0.0, "states_at_fermi_level_per_eV_per_atom": 0.9, "unenhanced_sommerfeld_coefficient_mJ_per_K2_per_mol_of_atoms": 2.12, "density_g_per_cm3": 8.51, "volume_Å3_per_atom": 22.26, "magnetic_order": "none", "formation_energy_with_spin_orbit_eV_per_atom": 0.003, "band_gap_with_spin_orbit_eV": 0.0, "states_at_fermi_level_with_spin_orbit_per_eV_per_atom": 0.97, "dimensions_of_bonding": 3, "is_polar": false, "nearest_neighbours_Å": {"Mo–Sb": 2.8}, "neighbours": {"Mo": "8 Sb (4 at 2.80 and 4 at 2.85 Å) and 1 Mo at 3.04 Å", "Sb1": "4 Mo at 2.85 Å and 4 Sb at 3.40 Å", "Sb2": "3 Mo at 2.80 Å and 4 Sb (1 at 2.97 and 3 at 3.09 Å)"}, "lowest_mixture_of_other_formulas": [{"formula": "Sb", "share_of_atoms": 0.7}, {"formula": "Mo", "share_of_atoms": 0.3}], "energy_above_that_mixture_meV_per_atom": 1}, "measured": ["The measured bulk modulus is 117 GPa, at 300 K (quoted by Bansal et al., arXiv:1512.03120, 2015).", "The measured Debye temperature is 283 K, from the low-temperature heat capacity, on a polycrystal (Tran et al., arXiv:0803.2948, 2008).", "The measured superconducting critical temperature is 2.35 K, in the slightly tetragonal phase below 53 K, by heat capacity, on a single crystal (Yan et al., arXiv:1303.1106, 2013).", "The measured Sommerfeld coefficient is 31.8 mJ/K² per mole of formula units, in the slightly tetragonal phase below 53 K, from 2.8 to 7.7 K, by heat capacity, on a single crystal (Yan et al., arXiv:1303.1106, 2013).", "The measured elastic constants are C₁₁ = 178 GPa, C₁₂ = 87 GPa and C₄₄ = 68 GPa, at 300 K (quoted by Bansal et al., arXiv:1512.03120, 2015).", "Measured: Sommerfeld coefficient 3.18 mJ/(K² mol of atoms) (in the slightly tetragonal phase below 53 K, from 2.8 to 7.7 K, by heat capacity, on a single crystal)."], "structure": {"cell": {"a": 9.62}, "sites": [["Mo", "12e", 0.342, 0, 0], ["Sb", "12d", 0.25, 0, 0.5], ["Sb", "16f", 0.1607, 0.1607, 0.1607]], "relaxed_in": "r²SCAN", "before_relaxation": {"source": "a calculated one from the Materials Project", "space_group": "Im-3m", "cell": {"a": 9.621}, "sites": [["Mo", "12e", 0.3415, 0, 0], ["Sb", "12d", 0.25, 0, 0.5], ["Sb", "16f", 0.1605, 0.1605, 0.1605]]}}, "notes_on_the_results": {"notes": ["The relaxed crystal is itself among the listed phases, one from the Materials Project, and the Materials Project or the COD lists a sample in its space group.", "No lower state came from starting with parallel or opposed spins."]}, "run_times": {"relaxation_and_ground_state": ["r²SCAN single point, 4 runs (20 atoms): from 7 s (5×5×5 k-mesh, light settings) to 18 s (6×6×6 k-mesh) on 4 vCPUs (AMD EPYC), summing to 56 s.", "r²SCAN single point, 8 runs (spin-polarised, light settings): from 10 s to 23 s (both of those: 20 atoms, 5×5×5 k-mesh) on 16 vCPUs (AMD EPYC), summing to 2.2 min.", "r²SCAN relaxation (20 atoms, 5×5×5 k-mesh, 5 steps): 11 s on 16 vCPUs (AMD EPYC).", "r²SCAN single point with band energies (20 atoms, 5×5×5 k-mesh, bands at 29 k-points): 13 s on 16 vCPUs (AMD EPYC).", "r²SCAN single point with density of states (20 atoms, 4×4×4 k-mesh, 8×8×8 k-mesh for the density of states): 10 s on 16 vCPUs (AMD EPYC).", "r²SCAN+SOC single point with density of states (20 atoms, 4×4×4 k-mesh, 8×8×8 k-mesh for the density of states): 29 s on 16 vCPUs (AMD EPYC).", "Together these used 56 vCPU-minutes."]}}